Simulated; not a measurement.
{"formula": "BaZnGeSe4", "space_group": "Ama2", "property": "surface energy and band edges", "of": {"face": "(0 1 0)", "termination": "half a plane of Ba, with Se at 0.93 Å beneath it as cut"}, "method": {"name": "r²SCAN+rVV10 on a slab, with HSE06 for the band edges that are marked so", "program": "dft", "known_error": "In our tests on ten faces, ionisation energies were on average 0.4 eV off in HSE06 and 0.8 in r²SCAN, and up to 1.1 and 1.7 too low (MgO), and seven faces' affinities 0.3 and 0.4 eV off on average, and up to 0.9 and 1.2; the surface energy is untested."}, "notes": ["The cut leaves half of one plane on each side, and a face that ends in a whole plane can have very different values.", "The cut breaks 11.3 Ba–Se (3.35 to 3.38 Å) bonds per nm², for the two new faces together.", "The slab is bare and stoichiometric. A learned potential (PET-OMat) chose its cut and starting positions, from which r²SCAN+rVV10 relaxed it, with its middle held. A reconstruction may have been missed.", "The remaining notes are on the crystal's structure and ground state.", "The gap in r²SCAN+rVV10 is typically 20 to 30% too narrow, by our tests."], "structure": {"cell": {"a": 11.321, "b": 11.262, "c": 6.266}, "sites": [["Ba", "4a", 0, 0, 0], ["Zn", "4b", 0.25, 0.2455, 0.4927], ["Ge", "4b", 0.25, 0.2602, 0.9944], ["Se", "4b", 0.25, 0.0908, 0.7664], ["Se", "4b", 0.25, 0.4178, 0.7475], ["Se", "8c", 0.0867, 0.2548, 0.2306]], "relaxed_in": "r²SCAN+rVV10", "starting_structure": "a calculated one from the Open Quantum Materials Database", "slab": {"atoms": 84, "thickness_A": 16.9, "surface_cell": {"a": 11.32, "b": 12.53, "gamma": 90.0}}}, "values": {"surface_energy_J_per_m2": 0.53, "ionisation_energy_eV": 4.2, "electron_affinity_eV": 2.38, "ionisation_energy_hse06_eV": 4.51, "electron_affinity_hse06_eV": 2.08, "gap_at_face_eV": 1.82, "tensile_surface_stress_averaged_over_directions_N_per_m": 0.0, "outer_atoms_move_out_from_slab_middle_A": {"Ba": -0.52}}, "ground_state": {"method": "r²SCAN+rVV10", "program": "dft", "energy_above_hull_meV_per_atom": 0, "magnetic_order": "none"}, "notes_on_the_results": {"notes": ["Another cut of this face gives 0.61 J/m²."]}, "run_times": {"this_property": ["The learned potential PET-OMat, first guess at the structure, which DFT may not use (14 atoms): 13 s on 4 vCPUs (Intel Xeon).", "The learned potential PET-OMat, screening and relaxations of candidate slabs, 3 runs (at most 128 atoms): from 49 s (1 face) to 4.6 min (12 faces) on 16 vCPUs, summing to 6.8 min.", "r²SCAN+rVV10 relaxation in a fixed cell (42 atoms, 6 k-points, cell with vacuum, 5 steps): 65 s on 16 vCPUs (AMD EPYC).", "r²SCAN+rVV10 single point (42 atoms, 8 k-points, cell with vacuum): 40 s on 16 vCPUs (AMD EPYC).", "r²SCAN+rVV10 single point, 2 runs: 63 s (28 atoms, 20 k-points) and 87 s (14 atoms, 56 k-points) on 4 vCPUs (Intel Xeon).", "r²SCAN+rVV10 relaxation in a fixed cell, 7 runs (cell with vacuum): from 38 s (28 atoms, 6 k-points, 5 steps) to 2.2 min (70 atoms, 6 k-points, 4 steps) on 16 vCPUs (Intel Xeon), summing to 10 min.", "r²SCAN+rVV10 single point, 9 runs: from 18 s (28 atoms, 8 k-points, cell with vacuum) to 2.4 min (70 atoms, 8 k-points, cell with vacuum) on 16 vCPUs (Intel Xeon), summing to 8.6 min.", "r²SCAN+rVV10 single point, 5 runs: from 61 s (14 atoms, 40 k-points) to 93 s (14 atoms, 90 k-points) on 4 vCPUs (Intel Xeon), summing to 6.5 min.", "r²SCAN+rVV10 single point with band energies, 4 runs (cell with vacuum): from 2.5 min (42 atoms, 15 k-points, bands at 14 k-points) to 4.5 min (70 atoms, 8 k-points, bands at 14 k-points) on 16 vCPUs, summing to 13 min.", "r²SCAN+rVV10 single point with band energies, 2 runs (14 atoms, 24 k-points, bands at 1 k-point): 28 to 29 s each on 4 vCPUs (Intel Xeon).", "HSE06 single point with band energies (14 atoms, 24 k-points, bands at 1 k-point): 46 s on 16 vCPUs (Intel Xeon).", "HSE06 single point, 4 runs (cell with vacuum): from 55 s (28 atoms, 4 k-points) to 3.8 min (28 atoms, 6 k-points) on 16 vCPUs, summing to 10 min.", "Together these used 14 vCPU-hours.", "These runs were for 4 cuts of its faces together."]}}